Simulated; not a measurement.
{"material": "amorphous Sr₀.₉Hf₀.₁O₁.₁ on Ge", "family": "amorphous insulators on silicon, germanium and other cubic channels", "design": {"channel": "Ge", "host": "Sr", "guest": "Hf", "share": 0.1, "nitrogen": 0}, "what": "one periodic stack of amorphous Sr₀.₉Hf₀.₁O₁.₁ and Ge(001), with two interfaces", "formula": "Hf6Sr53Ge88O81", "method": "A stack is periodic, with two abrupt interfaces on Ge(001), and has no native oxide, interlayer, hydrogen or fixed charge. The insulator has just enough extra anions to take the electrons of the faces' cut bonds. The insulator was melted and quenched between the faces by the learned potential PET-MAD, with every mass set to 25 u, under restraints that keep the channel whole, its back bonds free of anions, the anions apart and the film unpolarised. Then r²SCAN relaxed it for up to about eight steps at one k-point, with the channel's inner planes held, and lined up the two sides by the potentials at their atoms. The insulator's edges are medians over 6 cells of the glass alone, which PET-MAD quenched and r²SCAN relaxed. They are from PBE0 with 1/ε∞ of exact exchange, in one snapshot of PET-MAD's zero-point and 300 K vibrations. The channel's edges are HSE06's at r²SCAN's lattice, with the valence edge raised as spin–orbit coupling raises r²SCAN's. The code is our DFT code, but for the channel's lattice and spin–orbit shift and the glass's ε∞, which are VASP's.", "check_against_measurements": {"summary": "This method failed its check, against internal photoemission from one group on 12 channels and photoemission from seven groups on silicon. Between channels, a change in the insulator's conduction edge over the channel's valence edge was 0.68 eV off (root mean square), where 0.5 was allowed and predicting no change gives 0.70. A change of insulator was 0.69 eV off for electrons, against 0.64, and 0.87 for holes, against 0.92. Without silica, both were about twice as far off as predicting no change. Against internal photoemission, the conduction edges of insulators other than silica lay 0.5 eV too low on silicon, on average, and 0.5 eV too high on germanium. Barriers for holes were 0.7 eV too high on average, and Al₂O₃'s and HfO₂'s on silicon 0.9 to 2.3 eV too high. Nine of the alloy channels weren't compared, SiGe among them. The channel's gap, which the barrier for electrons subtracts, is unchecked, as are the density, the permittivity and the bonds.", "properties": {}}, "caveats": ["The potential feels no long-range field, and it sets where the ions near the interface end up, and so the interface's dipole. Melting eight pairs again in r²SCAN moved their mean barriers by up to 0.7 eV, and the standard errors leave that out.", "A stack has a gap if r²SCAN gives it over 0.3 eV at its one k-point. The others are averaged in, and the mean is unsound if they are the majority.", "By our own rule, a cell is partly crystallised if its cations' strongest Bragg peak is over half a perfect crystal's. Glassy ones have 0.15 to 0.4 of it, and some lie between.", "The hybrid's gaps of these glasses can miss those of real films by about 2 eV either way. Silica's is 9.9 eV against a measured 8.9 (Afanas'ev and Stesmans, 2000)."], "this_stack": {"electron_barrier_ev": 2.382, "hole_barrier_ev": 1.348, "r2scan_gap_at_one_k_point_ev": 0.538}, "mean_of_all_stacks": {"electron_barrier_ev": 1.905, "hole_barrier_ev": 1.825, "percent_with_a_gap": 90.0}, "partly_crystallised": false, "strongest_bragg_peak_of_the_cations": 0.3, "mean_atom_of_the_channel_faces": {"bonds_to_insulator_anions": 2.0, "bonds_to_insulator_cations": 0.0, "bonds_along_the_face": 0.0, "share_with_under_four_bonds": 0.0}, "largest_force_left_ev_angstrom": 0.086, "quench_ps": 13.8, "structure_from_learned_potential": {"lattice_angstrom": [[11.361, 0.0, 0.0], [0.0, 11.361, 0.0], [0.0, 0.0, 37.791]], "sites_fractional": [["Ge", 0.0262, 0.0286, 0.3795], ["Ge", 0.2312, 0.2359, 0.3746], ["Ge", 0.9839, 0.486, 0.3769], ["Ge", 0.2815, 0.7889, 0.3782], ["Ge", 0.4957, 0.9898, 0.3757], ["Ge", 0.7679, 0.2796, 0.3761], ["Ge", 0.5325, 0.5185, 0.373], ["Ge", 0.7377, 0.7318, 0.3806], ["Ge", 0.1194, 0.3743, 0.3381], ["Ge", 0.3773, 0.1257, 0.339], ["Ge", 0.1323, 0.8864, 0.3403], ["Ge", 0.3794, 0.6351, 0.3406], ["Ge", 0.6308, 0.3764, 0.3349], ["Ge", 0.8798, 0.1283, 0.3414], ["Ge", 0.628, 0.869, 0.3403], ["Ge", 0.8813, 0.6333, 0.3401], ["Ge", 0.9981, 0.25, 0.3005], ["Ge", 0.2537, 0.0043, 0.3006], ["Ge", 0.006, 0.757, 0.3025], ["Ge", 0.2519, 0.5027, 0.3028], ["Ge", 0.4992, 0.2501, 0.3008], ["Ge", 0.7519, 0.0004, 0.3033], ["Ge", 0.5034, 0.7517, 0.3007], ["Ge", 0.7573, 0.5074, 0.3005], ["Ge", 0.125, 0.125, 0.263], ["Ge", 0.375, 0.375, 0.263], ["Ge", 0.125, 0.625, 0.263], ["Ge", 0.375, 0.875, 0.263], ["Ge", 0.625, 0.125, 0.263], ["Ge", 0.875, 0.375, 0.263], ["Ge", 0.625, 0.625, 0.263], ["Ge", 0.875, 0.875, 0.263], ["Ge", 0.0, 0.0, 0.2255], ["Ge", 0.25, 0.25, 0.2255], ["Ge", 0.0, 0.5, 0.2255], ["Ge", 0.25, 0.75, 0.2255], ["Ge", 0.5, 0.0, 0.2255], ["Ge", 0.75, 0.25, 0.2255], ["Ge", 0.5, 0.5, 0.2255], ["Ge", 0.75, 0.75, 0.2255], ["Ge", 0.125, 0.375, 0.1879], ["Ge", 0.375, 0.125, 0.1879], ["Ge", 0.125, 0.875, 0.1879], ["Ge", 0.375, 0.625, 0.1879], ["Ge", 0.625, 0.375, 0.1879], ["Ge", 0.875, 0.125, 0.1879], ["Ge", 0.625, 0.875, 0.1879], ["Ge", 0.875, 0.625, 0.1879], ["Ge", 0.0, 0.25, 0.1503], ["Ge", 0.25, 0.0, 0.1503], ["Ge", 0.0, 0.75, 0.1503], ["Ge", 0.25, 0.5, 0.1503], ["Ge", 0.5, 0.25, 0.1503], ["Ge", 0.75, 0.0, 0.1503], ["Ge", 0.5, 0.75, 0.1503], ["Ge", 0.75, 0.5, 0.1503], ["Ge", 0.125, 0.125, 0.1127], ["Ge", 0.375, 0.375, 0.1127], ["Ge", 0.125, 0.625, 0.1127], ["Ge", 0.375, 0.875, 0.1127], ["Ge", 0.625, 0.125, 0.1127], ["Ge", 0.875, 0.375, 0.1127], ["Ge", 0.625, 0.625, 0.1127], ["Ge", 0.875, 0.875, 0.1127], ["Ge", 0.0011, 0.9977, 0.0728], ["Ge", 0.2504, 0.249, 0.0732], ["Ge", 0.0033, 0.4987, 0.0744], ["Ge", 0.2449, 0.7547, 0.0738], ["Ge", 0.4992, 0.9978, 0.0753], ["Ge", 0.7525, 0.2452, 0.075], ["Ge", 0.4987, 0.5004, 0.0748], ["Ge", 0.7512, 0.7485, 0.0735], ["Ge", 0.1252, 0.3739, 0.0348], ["Ge", 0.3724, 0.1155, 0.0366], ["Ge", 0.1228, 0.8776, 0.0319], ["Ge", 0.3696, 0.6243, 0.0384], ["Ge", 0.6221, 0.3685, 0.0395], ["Ge", 0.8728, 0.1183, 0.0353], ["Ge", 0.617, 0.8694, 0.0366], ["Ge", 0.8829, 0.6254, 0.0362], ["Ge", 0.9852, 0.2592, 0.9982], ["Ge", 0.2713, 0.9835, 0.9935], ["Ge", 0.0156, 0.7314, 0.9935], ["Ge", 0.2356, 0.5204, 0.9982], ["Ge", 0.5122, 0.2289, 0.0018], ["Ge", 0.7228, 0.0089, 0.9993], ["Ge", 0.4742, 0.7587, 0.9989], ["Ge", 0.7701, 0.4731, 0.0053], ["Sr", 0.1534, 0.9509, 0.7587], ["O", 0.8744, 0.0729, 0.5648], ["Sr", 0.7305, 0.7257, 0.9487], ["O", 0.2743, 0.7324, 0.6077], ["O", 0.0961, 0.158, 0.7532], ["Sr", 0.5871, 0.8098, 0.869], ["O", 0.8943, 0.776, 0.6397], ["O", 0.5129, 0.6948, 0.958], ["Sr", 0.6837, 0.7853, 0.6519], ["O", 0.5924, 0.2733, 0.6396], ["Sr", 0.9355, 0.7363, 0.7002], ["Sr", 0.7346, 0.0755, 0.8398], ["O", 0.7183, 0.6487, 0.8911], ["Sr", 0.8012, 0.0086, 0.7312], ["Sr", 0.0182, 0.2466, 0.5643], ["Sr", 0.9927, 0.5889, 0.7831], ["Sr", 0.0398, 0.7455, 0.5924], ["O", 0.5446, 0.7755, 0.8092], ["O", 0.0523, 0.532, 0.4154], ["O", 0.9534, 0.8749, 0.7589], ["O", 0.1367, 0.6351, 0.9811], ["O", 0.5736, 0.3948, 0.8158], ["Sr", 0.2509, 0.297, 0.7674], ["Sr", 0.5409, 0.0492, 0.6412], ["O", 0.3629, 0.8586, 0.9813], ["Sr", 0.1485, 0.4572, 0.8548], ["O", 0.2817, 0.6001, 0.813], ["Sr", 0.7786, 0.7318, 0.4929], ["O", 0.794, 0.8832, 0.8482], ["O", 0.1344, 0.5811, 0.552], ["Sr", 0.7341, 0.483, 0.8468], ["O", 0.6213, 0.345, 0.8976], ["Sr", 0.4189, 0.1393, 0.543], ["O", 0.6257, 0.1282, 0.9867], ["O", 0.9303, 0.1402, 0.8182], ["Sr", 0.2534, 0.6902, 0.5164], ["Sr", 0.4953, 0.5779, 0.7955], ["O", 0.401, 0.9829, 0.5892], ["O", 0.2407, 0.2766, 0.8802], ["O", 0.995, 0.3126, 0.506], ["Sr", 0.8252, 0.3633, 0.9224], ["O", 0.9435, 0.4479, 0.876], ["O", 0.6036, 0.3823, 0.4747], ["O", 0.7163, 0.5171, 0.9642], ["O", 0.2659, 0.4384, 0.7232], ["O", 0.0712, 0.0097, 0.8832], ["O", 0.3906, 0.889, 0.3938], ["O", 0.7073, 0.2715, 0.4199], ["O", 0.2428, 0.4904, 0.4805], ["O", 0.5049, 0.4553, 0.4152], ["Sr", 0.528, 0.4391, 0.6024], ["Sr", 0.7148, 0.2033, 0.5935], ["Sr", 0.496, 0.7621, 0.586], ["O", 0.5686, 0.2906, 0.5517], ["O", 0.9675, 0.9712, 0.4182], ["Sr", 0.4413, 0.4493, 0.69], ["O", 0.7481, 0.9507, 0.9572], ["O", 0.0512, 0.7153, 0.8297], ["Hf", 0.7506, 0.9247, 0.5511], ["O", 0.9538, 0.7698, 0.9525], ["Sr", 0.7507, 0.2873, 0.6852], ["Sr", 0.9952, 0.9257, 0.8289], ["Sr", 0.247, 0.2675, 0.9431], ["O", 0.4044, 0.1853, 0.794], ["O", 0.6804, 0.9569, 0.6], ["Sr", 0.9024, 0.9836, 0.6275], ["Sr", 0.4484, 0.9779, 0.8036], ["Sr", 0.9471, 0.6703, 0.8849], ["O", 0.173, 0.8646, 0.5462], ["Sr", 0.0159, 0.2102, 0.8725], ["O", 0.4626, 0.2726, 0.9601], ["O", 0.8531, 0.4068, 0.392], ["Sr", 0.0109, 0.7523, 0.4249], ["Sr", 0.1095, 0.4827, 0.6799], ["Sr", 0.0033, 0.9321, 0.5136], ["Sr", 0.5201, 0.829, 0.7271], ["O", 0.1268, 0.1386, 0.3958], ["O", 0.772, 0.0729, 0.67], ["Hf", 0.2447, 0.5659, 0.5967], ["O", 0.4887, 0.618, 0.7322], ["O", 0.5669, 0.0543, 0.4113], ["Sr", 0.2887, 0.7047, 0.9326], ["Sr", 0.7488, 0.8002, 0.789], ["O", 0.5231, 0.0562, 0.8664], ["Hf", 0.2284, 0.9712, 0.5838], ["O", 0.8775, 0.8103, 0.553], ["O", 0.8401, 0.3646, 0.5806], ["O", 0.791, 0.5864, 0.7892], ["O", 0.2257, 0.8996, 0.8203], ["O", 0.2252, 0.7319, 0.4171], ["Sr", 0.482, 0.2385, 0.4373], ["Sr", 0.6216, 0.1402, 0.9201], ["Sr", 0.7612, 0.0029, 0.4375], ["O", 0.0024, 0.7399, 0.4844], ["Sr", 0.2792, 0.0063, 0.8832], ["O", 0.4861, 0.8651, 0.6644], ["Sr", 0.1748, 0.2732, 0.4713], ["O", 0.3131, 0.8602, 0.7326], ["O", 0.1689, 0.6413, 0.886], ["Sr", 0.9492, 0.0121, 0.9334], ["O", 0.7803, 0.7874, 0.4217], ["O", 0.03, 0.2206, 0.9553], ["O", 0.3526, 0.801, 0.8789], ["O", 0.8266, 0.1571, 0.9003], ["O", 0.0824, 0.552, 0.6213], ["O", 0.1327, 0.6745, 0.7037], ["Sr", 0.4544, 0.2693, 0.852], ["Hf", 0.6931, 0.4494, 0.4371], ["Sr", 0.2721, 0.5214, 0.4215], ["O", 0.8739, 0.5033, 0.6869], ["O", 0.6571, 0.5984, 0.3948], ["O", 0.332, 0.4645, 0.631], ["O", 0.8756, 0.3689, 0.9875], ["O", 0.6025, 0.3678, 0.7205], ["O", 0.6353, 0.6148, 0.6185], ["Hf", 0.2299, 0.7348, 0.8432], ["O", 0.6249, 0.8132, 0.5353], ["Sr", 0.6003, 0.2466, 0.7696], ["O", 0.0531, 0.3808, 0.7944], ["Sr", 0.8488, 0.5393, 0.6225], ["Sr", 0.7064, 0.5527, 0.7295], ["Sr", 0.2701, 0.8226, 0.6675], ["Sr", 0.5263, 0.4717, 0.9385], ["Sr", 0.4311, 0.4224, 0.5121], ["O", 0.3888, 0.5704, 0.5588], ["O", 0.3663, 0.2307, 0.4895], ["O", 0.245, 0.0451, 0.9522], ["Sr", 0.0283, 0.5231, 0.4974], ["Sr", 0.2796, 0.6459, 0.7454], ["O", 0.2868, 0.3048, 0.4122], ["O", 0.7987, 0.5204, 0.4714], ["O", 0.127, 0.9461, 0.6255], ["O", 0.6469, 0.0166, 0.7766], ["Hf", 0.9667, 0.2365, 0.7768], ["O", 0.2011, 0.1243, 0.5609], ["O", 0.3032, 0.4844, 0.9577], ["O", 0.8256, 0.2298, 0.7472], ["O", 0.7289, 0.7788, 0.7175], ["Sr", 0.7699, 0.3445, 0.519], ["O", 0.7892, 0.9584, 0.497]]}, "structure_after_r2scan": {"lattice_angstrom": [[11.361, 0.0, 0.0], [0.0, 11.361, 0.0], [0.0, 0.0, 37.791]], "sites_fractional": [["Ge", 0.0245, 0.0267, 0.3785], ["Ge", 0.229, 0.2353, 0.3747], ["Ge", 0.9825, 0.4855, 0.3761], ["Ge", 0.2777, 0.7862, 0.3775], ["Ge", 0.4909, 0.9871, 0.3754], ["Ge", 0.7672, 0.2805, 0.3745], ["Ge", 0.5293, 0.519, 0.3722], ["Ge", 0.7345, 0.7322, 0.3788], ["Ge", 0.1182, 0.3728, 0.3379], ["Ge", 0.376, 0.1262, 0.3392], ["Ge", 0.1309, 0.8852, 0.3395], ["Ge", 0.377, 0.6345, 0.34], ["Ge", 0.629, 0.3776, 0.3343], ["Ge", 0.8785, 0.1276, 0.3409], ["Ge", 0.624, 0.8694, 0.3394], ["Ge", 0.88, 0.6326, 0.3396], ["Ge", 0.9975, 0.2489, 0.3], ["Ge", 0.2533, 0.0041, 0.3002], ["Ge", 0.005, 0.7558, 0.3016], ["Ge", 0.2506, 0.5013, 0.3022], ["Ge", 0.4985, 0.2495, 0.3003], ["Ge", 0.7507, 0.9995, 0.3025], ["Ge", 0.5014, 0.7503, 0.3], ["Ge", 0.7567, 0.507, 0.3], ["Ge", 0.125, 0.125, 0.263], ["Ge", 0.375, 0.375, 0.263], ["Ge", 0.125, 0.625, 0.263], ["Ge", 0.375, 0.875, 0.263], ["Ge", 0.625, 0.125, 0.263], ["Ge", 0.875, 0.375, 0.263], ["Ge", 0.625, 0.625, 0.263], ["Ge", 0.875, 0.875, 0.263], ["Ge", 0.0, 0.0, 0.2255], ["Ge", 0.25, 0.25, 0.2255], ["Ge", 0.0, 0.5, 0.2255], ["Ge", 0.25, 0.75, 0.2255], ["Ge", 0.5, 0.0, 0.2255], ["Ge", 0.75, 0.25, 0.2255], ["Ge", 0.5, 0.5, 0.2255], ["Ge", 0.75, 0.75, 0.2255], ["Ge", 0.125, 0.375, 0.1879], ["Ge", 0.375, 0.125, 0.1879], ["Ge", 0.125, 0.875, 0.1879], ["Ge", 0.375, 0.625, 0.1879], ["Ge", 0.625, 0.375, 0.1879], ["Ge", 0.875, 0.125, 0.1879], ["Ge", 0.625, 0.875, 0.1879], ["Ge", 0.875, 0.625, 0.1879], ["Ge", 0.0, 0.25, 0.1503], ["Ge", 0.25, 0.0, 0.1503], ["Ge", 0.0, 0.75, 0.1503], ["Ge", 0.25, 0.5, 0.1503], ["Ge", 0.5, 0.25, 0.1503], ["Ge", 0.75, 0.0, 0.1503], ["Ge", 0.5, 0.75, 0.1503], ["Ge", 0.75, 0.5, 0.1503], ["Ge", 0.125, 0.125, 0.1127], ["Ge", 0.375, 0.375, 0.1127], ["Ge", 0.125, 0.625, 0.1127], ["Ge", 0.375, 0.875, 0.1127], ["Ge", 0.625, 0.125, 0.1127], ["Ge", 0.875, 0.375, 0.1127], ["Ge", 0.625, 0.625, 0.1127], ["Ge", 0.875, 0.875, 0.1127], ["Ge", 0.0007, 0.9974, 0.0737], ["Ge", 0.2517, 0.2481, 0.0741], ["Ge", 0.0033, 0.4988, 0.0753], ["Ge", 0.2454, 0.7534, 0.0746], ["Ge", 0.4993, 0.9976, 0.0756], ["Ge", 0.7511, 0.2461, 0.0754], ["Ge", 0.4994, 0.4994, 0.0753], ["Ge", 0.7507, 0.7491, 0.0742], ["Ge", 0.1266, 0.3739, 0.0364], ["Ge", 0.3725, 0.1153, 0.037], ["Ge", 0.1216, 0.8742, 0.0334], ["Ge", 0.3704, 0.6238, 0.0392], ["Ge", 0.6203, 0.3679, 0.0391], ["Ge", 0.8725, 0.1187, 0.0364], ["Ge", 0.6175, 0.8699, 0.037], ["Ge", 0.8804, 0.6239, 0.0374], ["Ge", 0.9849, 0.2616, 0.0008], ["Ge", 0.2669, 0.9807, 0.9954], ["Ge", 0.0153, 0.7264, 0.9953], ["Ge", 0.2367, 0.5183, 0.9995], ["Ge", 0.5128, 0.226, 0.0013], ["Ge", 0.7243, 0.0098, 0.0002], ["Ge", 0.4722, 0.7595, 0.9998], ["Ge", 0.7684, 0.4742, 0.006], ["Sr", 0.1408, 0.9399, 0.7571], ["O", 0.8632, 0.0807, 0.5619], ["Sr", 0.7282, 0.7267, 0.9479], ["O", 0.2678, 0.7366, 0.6054], ["O", 0.085, 0.1465, 0.7512], ["Sr", 0.5795, 0.8089, 0.8663], ["O", 0.8917, 0.7788, 0.6381], ["O", 0.5121, 0.6941, 0.9597], ["Sr", 0.6837, 0.7864, 0.649], ["O", 0.5869, 0.2763, 0.6388], ["Sr", 0.9351, 0.7314, 0.6981], ["Sr", 0.7155, 0.0683, 0.8322], ["O", 0.7121, 0.6448, 0.8917], ["Sr", 0.7957, 0.9994, 0.7287], ["Sr", 0.0097, 0.248, 0.5626], ["Sr", 0.9775, 0.5812, 0.7843], ["Sr", 0.0355, 0.7498, 0.59], ["O", 0.5332, 0.7676, 0.8074], ["O", 0.0496, 0.5319, 0.4146], ["O", 0.9451, 0.8561, 0.7601], ["O", 0.1366, 0.6312, 0.9831], ["O", 0.5691, 0.3822, 0.8159], ["Sr", 0.2413, 0.2886, 0.7639], ["Sr", 0.5387, 0.052, 0.64], ["O", 0.3605, 0.8582, 0.9828], ["Sr", 0.1467, 0.4459, 0.8527], ["O", 0.2788, 0.5938, 0.8127], ["Sr", 0.7714, 0.7359, 0.4913], ["O", 0.7755, 0.8817, 0.8437], ["O", 0.1299, 0.5877, 0.5499], ["Sr", 0.7258, 0.4748, 0.848], ["O", 0.628, 0.3416, 0.899], ["Sr", 0.4184, 0.1432, 0.5425], ["O", 0.6278, 0.1278, 0.9865], ["O", 0.9202, 0.1275, 0.8157], ["Sr", 0.2555, 0.6921, 0.5156], ["Sr", 0.4952, 0.5676, 0.793], ["O", 0.3912, 0.9886, 0.5884], ["O", 0.2355, 0.2651, 0.8791], ["O", 0.9874, 0.3187, 0.5047], ["Sr", 0.8301, 0.3555, 0.9239], ["O", 0.9417, 0.4389, 0.8759], ["O", 0.6036, 0.3769, 0.4725], ["O", 0.7179, 0.5183, 0.9647], ["O", 0.2606, 0.4427, 0.7235], ["O", 0.066, 0.0028, 0.8827], ["O", 0.3852, 0.8869, 0.3932], ["O", 0.7069, 0.2666, 0.4178], ["O", 0.24, 0.491, 0.4799], ["O", 0.5014, 0.4563, 0.4142], ["Sr", 0.5211, 0.4438, 0.6018], ["Sr", 0.7077, 0.2095, 0.5917], ["Sr", 0.4905, 0.7706, 0.5859], ["O", 0.5637, 0.2983, 0.5509], ["O", 0.966, 0.9704, 0.4172], ["Sr", 0.4364, 0.4502, 0.6891], ["O", 0.7567, 0.9489, 0.9593], ["O", 0.0444, 0.7008, 0.8322], ["Hf", 0.7445, 0.932, 0.5487], ["O", 0.9548, 0.7622, 0.9542], ["Sr", 0.7438, 0.2828, 0.6841], ["Sr", 0.9818, 0.9112, 0.8291], ["Sr", 0.2442, 0.2614, 0.942], ["O", 0.3933, 0.177, 0.7924], ["O", 0.6735, 0.9626, 0.5975], ["Sr", 0.8934, 0.9857, 0.6248], ["Sr", 0.4288, 0.9605, 0.7936], ["Sr", 0.9514, 0.6508, 0.8878], ["O", 0.1702, 0.8698, 0.5426], ["Sr", 0.0078, 0.2006, 0.8689], ["O", 0.4598, 0.2694, 0.9603], ["O", 0.8518, 0.4061, 0.391], ["Sr", 0.0052, 0.7517, 0.4231], ["Sr", 0.1145, 0.4938, 0.6776], ["Sr", 0.998, 0.9334, 0.5103], ["Sr", 0.5202, 0.8243, 0.7219], ["O", 0.126, 0.1349, 0.3944], ["O", 0.7618, 0.0702, 0.6686], ["Hf", 0.2394, 0.5697, 0.5948], ["O", 0.4852, 0.6168, 0.73], ["O", 0.5605, 0.0504, 0.4114], ["Sr", 0.2864, 0.7014, 0.9325], ["Sr", 0.736, 0.7925, 0.786], ["O", 0.5212, 0.0531, 0.8664], ["Hf", 0.2203, 0.9785, 0.5802], ["O", 0.8727, 0.8201, 0.5515], ["O", 0.836, 0.3678, 0.5795], ["O", 0.7748, 0.5789, 0.7889], ["O", 0.2149, 0.888, 0.8195], ["O", 0.2207, 0.7286, 0.416], ["Sr", 0.4787, 0.236, 0.4368], ["Sr", 0.6279, 0.1357, 0.9181], ["Sr", 0.7593, 0.0091, 0.4355], ["O", 0.9907, 0.7414, 0.4823], ["Sr", 0.2738, 0.0014, 0.877], ["O", 0.4817, 0.8627, 0.6603], ["Sr", 0.1731, 0.2747, 0.4736], ["O", 0.3231, 0.871, 0.7377], ["O", 0.1713, 0.6253, 0.8867], ["Sr", 0.9593, 0.0134, 0.9354], ["O", 0.7772, 0.7909, 0.4192], ["O", 0.0318, 0.2231, 0.9586], ["O", 0.3436, 0.7962, 0.8789], ["O", 0.8341, 0.1542, 0.9033], ["O", 0.0772, 0.5556, 0.6189], ["O", 0.1421, 0.6925, 0.6999], ["Sr", 0.4456, 0.2553, 0.8497], ["Hf", 0.6903, 0.4472, 0.4351], ["Sr", 0.2691, 0.5196, 0.4211], ["O", 0.8798, 0.5122, 0.687], ["O", 0.653, 0.6, 0.393], ["O", 0.3241, 0.4728, 0.6311], ["O", 0.8741, 0.3688, 0.9899], ["O", 0.5981, 0.3682, 0.7198], ["O", 0.6354, 0.6137, 0.6176], ["Hf", 0.2238, 0.7244, 0.8433], ["O", 0.6198, 0.8177, 0.5339], ["Sr", 0.5913, 0.2408, 0.7672], ["O", 0.0437, 0.3687, 0.7938], ["Sr", 0.8476, 0.5393, 0.6214], ["Sr", 0.7042, 0.5517, 0.7268], ["Sr", 0.2652, 0.8295, 0.6635], ["Sr", 0.5296, 0.4688, 0.9377], ["Sr", 0.4332, 0.4248, 0.511], ["O", 0.3843, 0.5712, 0.558], ["O", 0.3672, 0.234, 0.4892], ["O", 0.2281, 0.0397, 0.955], ["Sr", 0.0255, 0.5282, 0.4962], ["Sr", 0.2787, 0.6514, 0.7448], ["O", 0.2823, 0.3022, 0.4128], ["O", 0.7908, 0.5237, 0.469], ["O", 0.117, 0.9541, 0.6214], ["O", 0.6356, 0.0075, 0.7718], ["Hf", 0.9576, 0.2263, 0.7751], ["O", 0.1952, 0.1309, 0.5568], ["O", 0.3027, 0.4792, 0.9595], ["O", 0.8156, 0.2207, 0.7461], ["O", 0.7277, 0.7767, 0.7147], ["Sr", 0.7676, 0.3516, 0.5179], ["O", 0.7834, 0.9622, 0.4945]]}, "definitions": "The barrier for holes is the channel's valence edge less the insulator's, and that for electrons is the insulator's conduction edge less the channel's. By our own rule, the glass's valence edge passes over one filled level for every 20 anions, which in oxides usually puts it 0.2 to 0.7 eV under the highest, and with nitrogen can put it further. Its conduction edge passes over up to as many empty levels that are spread over fewer than ten atoms.", "run_times": ["r²SCAN and HSE06 on the channel's crystal in our DFT code (8 atoms): 44 s on 16 vCPUs (Intel Xeon).", "melt, quench and vibrations of the glass with PET-MAD, 6 runs (101 atoms): 1,676 to 2,300 s each on 4 vCPUs (AMD EPYC).", "r²SCAN relaxation of the glass in our DFT code, 6 runs (101 atoms): 177 to 841 s each on 16 vCPUs (AMD EPYC, Intel Xeon).", "levels of the glass in our DFT code, once with HSE06 and twice with dielectric-dependent PBE0, 6 runs (101 atoms): 343 to 784 s each on 16 vCPUs (AMD EPYC).", "melt and quench of the insulator on the channel with PET-MAD, 10 runs (228 atoms): 1,097 to 1,557 s each on 16 vCPUs (AMD EPYC).", "r²SCAN relaxation of the stack in our DFT code, 10 runs (228 atoms): 439 to 788 s each on 16 vCPUs (AMD EPYC, Intel Xeon)."]}